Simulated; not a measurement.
{"step": "C2H5* → CH3* + CH2*", "face": "C54-TiSi₂(131)", "about": "Part of a network of reactions for the thermal atomic layer deposition of TiSi2 on itself. The slab was cut from the crystal at rev-vdW-DF2's lattice (a = 4.805, b = 8.267, c = 8.541 Å), and is 7.5 Å thick, with its lowest 50% of atoms held and Si and Ti outermost. In rev-vdW-DF2 its surface energy is 10% above that of the lowest face that was tried, (111), at chemical potentials midway between those of the film's equilibria with its two neighbouring solids. In rev-vdW-DF2's tests of this slab with Cl, CO and an adatom, a finer k-mesh than the energies' moved an energy of adsorption by up to 0.01 eV (0.8%), a wider cell (where the site was the same) by 0.008 eV (0.5%), and more held layers by 0.01 eV (0.7%), where the percentages are of those energies' mean size. By rev-vdW-DF2's static energies this ending would take up more Si even at the film's Si-poor limit, so a lone fragment here binds to a face that would probably be partly covered. The film is taken to be this form of the crystal, though it may grow in another, or be amorphous.", "method": "Plane-wave PAW DFT in our DFT code. rev-vdW-DF2 made the structures and vibrations, from starts that learned potentials proposed, and r²SCAN+rVV10, optB88-vdW and RPBE are single points on those structures. optB88-vdW is close kin to rev-vdW-DF2, so their agreement shows little, and RPBE has no dispersion, so it binds large fragments too weakly. A star marks what is adsorbed. Each fragment is alone in its cell on a clean face, where a film that grows is crowded and rough. Energies are electronic, with no zero-point energy unless they say so. The slab is Ti24Si48, with its lowest 36 atoms held, in a cell of 1.11 nm² by 25 Å, with a dipole correction. Its k-mesh is 2×2 shifted for structures and 3×3 shifted for energies, which are extrapolated from a Gaussian smearing of 0.2 eV. Each energy had a search for lower electronic states. rev-vdW-DF2's also tested for a magnet, and the other methods have spin only where it found one. Wavenumbers are with the slab held still, so by the reduced mass the stretch of a bond to one of its atoms is too low, by up to about half where that atom is much the lighter. Reactants and products are each at their lowest found, and apart, from runs that aren't among those timed here. Atoms count as bonded within 1.22 times the sum of their covalent radii plus 0.1 Å, and hollows of different stacking aren't told apart.", "search": "The learned potential PET-MAD began 18 scans and 40 guesses with the bonds half made, and refined the lowest, which it also tried at 24 other places. Another learned potential climbed from 32 copies of the lowest tops. DFT tried 2 of the lowest paths, and a lower one may exist. Moves between sites and conformers are taken to be faster than the step. One calculator jumped between all these structures, which is the likely cause of any warning on its trajectory's energy.", "known_errors": ["Against 15 barriers of small molecules on Ru, Rh, Ir and NiAl, derived from measurements (three are those of functionals that match molecular beams, one of them RPBE), the mean absolute error was 0.41 eV (46% of the mean size) in rev-vdW-DF2, 0.50 (55%) in r²SCAN+rVV10, 0.35 (39%) in optB88-vdW and 0.16 (18%) in RPBE. On average rev-vdW-DF2 put the 7 from the gas 0.56 eV (77%) too low, the 5 splittings on the surface 0.29 eV (31%) too low and the 3 recombinations 0.28 eV (22%) too high. In rev-vdW-DF2, 29 differences between them of over 0.2 eV (0.87 on average) were 58% off, and 86% had the right sign. So rev-vdW-DF2 missed our pass mark (0.2 eV and 25%, with differences under 50% off and 85% right in sign). RPBE met it. Trends between faces are barely tested. No measured case had a halogen, a precursor or a large ligand, or was on Mo or a silicide.", "A random 162 steps were searched again on PET-MAD alone, about three times as hard and from another seed. In rev-vdW-DF2 its top was over 0.1 eV lower (about 14% of a typical barrier) in 24, and that much higher in 11. Only 10 of the lower ones were converged saddles that lead to the products, and those were at most 0.5 eV lower.", "As a test of the program alone, VASP made r²SCAN+rVV10 single points on the same structures for 1099 steps of smaller fragments without spin. Its barriers differed from our DFT code's by a mean 0.004 eV (0.6% of their mean size), and by at most 0.03."], "outcome": "The top is a saddle that was converged on DFT's forces, with a negative curvature along its mode. DFT relaxations from its two sides gave the structures before and after it. Those could stop at 0.05 eV/Å, so either may be a shelf and no true minimum.", "top_above_the_reactants_eV": {"rev-vdW-DF2": 1.08, "r²SCAN+rVV10": 1.14, "optB88-vdW": 1.12, "RPBE": 1.26, "range": "0.18 eV, 16% of their mean size (0.06 eV without RPBE)"}, "reaction_energy_eV": {"rev-vdW-DF2": -0.11, "r²SCAN+rVV10": -0.18, "optB88-vdW": -0.1, "RPBE": 0.03, "range": "0.21 eV, 200% of their mean size (0.08 eV without RPBE)", "signs": "too near zero to tell"}, "rates": {"about": "By transition-state theory, at kT/h over the highest in free energy of the top and the two sides, with no tunnelling, diffusion or count of equivalent paths. Where two fragments meet, a constant is per site, and is to be multiplied by both coverages. The adsorbate's atoms vibrate harmonically on a rigid slab, with imaginary modes and those under 50 cm⁻¹ raised to that, which understates the entropy of what is loosely bound.", "°C": [200, 300, 400], "forward": {"rev-vdW-DF2_zero_point_change_to_the_top_eV": -0.16, "rev-vdW-DF2_prefactor_over_the_top_at_300_°C_per_s": "2.3e+13", "log10_rate_constant_per_s": {"rev-vdW-DF2": [3.4, 5.2, 6.5], "r²SCAN+rVV10": [2.7, 4.7, 6.1], "optB88-vdW": [2.9, 4.8, 6.2], "RPBE": [1.5, 3.7, 5.2], "range": [1.9, 1.5, 1.3], "range_without_RPBE": [0.7, 0.5, 0.4]}}, "backward": {"rev-vdW-DF2_zero_point_change_to_the_top_eV": -0.01, "rev-vdW-DF2_prefactor_over_the_top_at_300_°C_per_s": "2.0e+13", "log10_rate_constant_per_s": {"rev-vdW-DF2": [0.7, 2.9, 4.5], "r²SCAN+rVV10": [-0.7, 1.8, 3.5], "optB88-vdW": [0.3, 2.6, 4.2], "RPBE": [0.3, 2.6, 4.2], "range": [1.4, 1.1, 1.0], "range_without_RPBE": [1.4, 1.1, 1.0]}}}, "in_rev-vdW-DF2": {"apart": {"C2H5*": "C to 1 Si; C to 1 Ti", "CH2*": "C to 1 Si and 2 Ti; H to 1 Ti", "CH3*": "C to 1 Si"}, "along_the_path": {"before": {"eV_against_the_top_on_the_structures_mesh": -0.94, "parting_C1–C4_Å": 1.54, "bonded": "C to 1 Si and 1 Ti; H to 1 Ti; C to 1 Ti"}, "top": {"eV_against_the_top_on_the_structures_mesh": 0.0, "parting_C1–C4_Å": 2.13, "bonded": "C to 1 Si and 2 Ti; H to 1 Ti (×2); C to 1 Ti"}, "after": {"eV_against_the_top_on_the_structures_mesh": -0.69, "parting_C1–C4_Å": 3.13, "bonded": "C to 1 Si and 2 Ti; H to 1 Ti; C to 1 Ti"}}, "at_the_top": {"bonds_to_the_slab_Å": {"C1–Si(s)": [1.9], "C1–Ti(s)": [2.34, 2.43], "H3–Ti(s)": [2.04], "C4–Ti(s)": [2.11], "H5–Ti(s)": [2.07]}, "own_bonds_Å": {"C1–H2": 1.1, "C1–H3": 1.13, "C4–H5": 1.13, "C4–H6": 1.11, "C4–H7": 1.09}, "bader_charge_e": -1.1, "bader_charges_e": {"C1": -0.96, "H2": 0.07, "H3": 0.0, "C4": -0.3, "H5": 0.01, "H6": 0.03, "H7": 0.05}, "work_function_eV": {"clean": 4.38, "with_it": 3.92}, "d_band_centre_of_the_bonded_atoms_when_clean_eV": 1.09, "largest_move_of_a_slab_atom_Å": 0.15, "wavenumbers_cm-1": "368i 21 131 232 303 368 474 553 632 752 817 976 1109 1339 1411 1430 2615 2647 2927 3014 3104", "structure_Å": "C1 0.00 0.00 1.25; H2 0.55 0.14 2.19; H3 -0.52 -0.99 1.39; C4 -1.41 1.31 2.16; H5 -2.47 1.52 1.83; H6 -0.86 2.26 2.33; H7 -1.46 0.70 3.06; Ti(s) -0.46 -1.34 -0.62; Ti(s) -1.39 1.60 0.07; Si(s) 1.21 0.53 -0.12"}}, "run_times": ["a search for a fragment's poses with the learned potential PET-MAD (79 atoms): 178 s on 16 vCPUs (Intel Xeon).", "a search for a step's saddles with the learned potential PET-MAD (79 atoms): 1,243 s on 16 vCPUs (Intel Xeon).", "rev-vdW-DF2 search for a saddle and its ends in our DFT code, with the learned potential PET-MAD choosing the steps (79 atoms): 660 s on 16 vCPUs (Intel Xeon).", "rev-vdW-DF2 relaxation of a slab in our DFT code (72 atoms): 31 s on 16 vCPUs (AMD EPYC).", "rev-vdW-DF2 single point on a slab in our DFT code, with a search for lower electronic states, 3 runs (72 to 79 atoms): 14 to 344 s each on 16 vCPUs (AMD EPYC).", "r²SCAN+rVV10 single point on a slab in our DFT code, with a search for lower electronic states, 2 runs (72 to 79 atoms): 104 to 327 s each on 16 vCPUs (AMD EPYC, Intel Xeon).", "optB88-vdW single point on a slab in our DFT code, with a search for lower electronic states, 2 runs (72 to 79 atoms): 31 to 48 s each on 16 vCPUs (AMD EPYC).", "RPBE single point on a slab in our DFT code, with a search for lower electronic states, 2 runs (72 to 79 atoms): 40 to 82 s each on 16 vCPUs (Intel Xeon).", "searches for saddles and their ends with a learned potential, and not DFT (79 atoms): 21 s on one shared H100.", "rev-vdW-DF2 force constants of an adsorbate by finite differences in our DFT code, 2 runs (79 atoms): 260 to 514 s each on 16 vCPUs (Intel Xeon)."]}